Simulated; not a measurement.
{"property": "formation energy and charge levels of a defect in a 2D semiconductor or insulator", "host": "monolayer MoS₂ (2H)", "formula": "MoS2", "defect": "an adatom of Zn", "symbol": "Zn_ad", "series": ["Adatoms on monolayer MoS₂, with what is put in changing", "Monolayers with Zn as an adatom, with the host changing"], "method": "Plane-wave PAW DFT in our DFT code, on a free-standing monolayer that repeats only in its plane, with no symmetry and no vibrations. r²SCAN+rVV10 made 93 rough relaxations in a cell of 48 sites at one k-point, from different sites, remade bonds, random moves and net spins, and from the lowest neutral shapes among 120 relaxations in the learned potential PET-MAD and in another. r²SCAN+rVV10 relaxed the lowest few at each charge in the main cell of 108 sites at Γ, and HSE06, which has no dispersion here, relaxed the lowest few of those, and each charge's shape at the next. r²SCAN+rVV10 also tried HSE06's lowest. rev-vdW-DF2 relaxed only r²SCAN+rVV10's lowest, or failing that HSE06's. Each of these three functionals has its own lattice, which is held. Forces were brought under 0.025 eV/Å. The charges from −2 to +2 were tried. The screened hybrid is a single point on HSE06's structure. It is r²SCAN with a share of exact exchange that follows the sheet's calculated screening, from 6% at short range to 100% at long range. Spin–orbit coupling is only in the values that name it, which are single points with any moment along the normal. Each listed charge's lowest state in the main cell was tested by our DFT code's search for lower electronic states. A charged cell is corrected to a lone defect by our own form of the dielectric-slab correction (after Komsa and others, Phys. Rev. X 4, 031044), with r²SCAN+rVV10's static polarisabilities and the far atoms' potentials.", "lab_check_and_known_error": "This kind missed its lab check for levels, sites and ionisation energies, and passed it for the type of doping. The levels were measured by tunnelling in Mo and W dichalcogenides on substrates, while these sheets are free, and are themselves uncertain by 0.1 to 0.35 eV. With spin–orbit shifts added, HSE06's one-electron levels missed 21 measured depths by 0.30 eV on average (14% of the gap, against a mark of 10%), mostly by being shallower, and ordered 87% of clearly different pairs rightly. Its charge transition levels missed 12 by 0.29 eV (15%), the screened hybrid's by 0.27 (14%), and both ordered only 55% rightly. HSE06 had the measured type of doping in 24 of 26 cases, and the site, shape or spin in 10 of 14, some of them measured on thicker crystals, and two hosts' ionisation energies missed by 3% on average. Before doubtful measurements were set aside those were 25 of 29, 10 of 15 and, for three hosts, 6%. No formation energy was checked against a measurement. In r²SCAN+rVV10, and mostly in Mo and W dichalcogenides, a cell about twice as large moved formation energies and levels by 0.02 eV on average (under 1% of the mean energy or gap), though a shallow carrier's can move by 0.2. In that functional VASP repeated 49 formation energies to 0.02 eV on average (0.7% of their mean size), and 99 levels to under 0.01 eV (0.3% of the gap). In 59 cases from across this kind, a search with three times the starts found an HSE06 state that was over 0.1 eV lower (4% of a typical gap) at 10 of 195 charges, by up to 0.85 eV, though at none in a Mo or W dichalcogenide.", "definitions": "A defect counts as named while its guests stay near their sites and no other atom leaves its own by most of a bond. Other defects of the same atoms, such as swaps, weren't searched in full. Charge transition levels are thermodynamic, between the lowest shapes and spins found at each charge, and include the weakly screened energy of charging a sheet in vacuum. Of the band gaps, only the screened hybrid's and G₀W₀'s have that energy too, so a level just beyond another method's edge (a negative depth) can be inside a free sheet's gap. The screened hybrid's depths can be a few tenths of an eV too large, as its gap is mostly wider than G₀W₀'s and lacks spin–orbit coupling. A substrate or a dielectric would narrow the gap, and make donors and acceptors shallower. A carrier spreads over the cell if its mean weight on the outer half of the atoms is over 60% of that on all. A charge that is only such a carrier isn't counted, and a method that doesn't hold a charge has no value for its levels. A defect that is positive at mid-gap acts as a donor, and one that is negative as an acceptor, while a neutral one may still be a deep trap. There two charges are given where a level lies within 0.1 eV, and a neutral defect's spread carrier counts as given up. The screening length is 2π times the in-plane polarisability. One-electron levels are Kohn–Sham eigenvalues above that method's valence band, aligned by the far atoms with no charge correction. They're among the ten bands on either side of the last filled one, less those that spread over the cell. Without spin or spin–orbit coupling each holds two electrons. HSE06's solid reservoirs have r²SCAN+rVV10's cells, which are scaled to its own minimum unless they hold layers, chains or molecules. In a limit that is rich in one of the host's elements, the monolayer sets the other's, and no further compound is considered. A method in which the monolayer is unstable against its elements has no such limits. Heights count from the bent sheet, and nearest atoms are in Å from the defect's middle, with z along the normal. Moments are Hirshfeld's. A small v is a vacancy.", "notes": ["Zn_ad(0) is counted, in r²SCAN+rVV10 and the runs that start from it, with another shape. There: One Zn lies 2.66 Å beyond the sheet's outer plane of atoms, in line with a site of Mo along the normal, with 3 S at 3.23 Å and 1 Mo at 4.20 Å. No covalent bond's length joins the Zn to the sheet.", "In HSE06 the level to the charge +2 lies well inside the valence band, and isn't listed.", "At the charge -1, r²SCAN+rVV10 didn't hold a further electron at the defect.", "At the charge -2, r²SCAN+rVV10 didn't hold a further electron at the defect."], "host_values": {"lattice_constants_Å": {"HSE06": [3.15], "r²SCAN+rVV10": [3.172], "rev-vdW-DF2": [3.17]}, "bonds_in_HSE06_Å": {"Mo–S": [2.39]}, "band_gap_eV": {"HSE06": 2.22, "screened hybrid": 2.75, "r²SCAN+rVV10": 1.77, "rev-vdW-DF2": 1.73, "r²SCAN+rVV10 with spin–orbit coupling": 1.73, "G₀W₀ from r²SCAN, on HSE06's structure": 2.49}, "valence_band_from_the_vacuum_eV": {"HSE06": -6.38, "screened hybrid": -6.66, "r²SCAN+rVV10": -6.16, "rev-vdW-DF2": -6.16, "r²SCAN+rVV10 with spin–orbit coupling": -6.12}, "static_screening_length_in_r²SCAN+rVV10_Å": 42.2, "formation_energy_eV_per_formula_unit": {"HSE06": -2.92, "r²SCAN+rVV10": -2.78, "rev-vdW-DF2": -2.68}}, "formation_energy_when_neutral_eV": {"caution": "Some of these results are doubtful; see the notes after them.", "from hcp Zn": {"HSE06": 1.15, "r²SCAN+rVV10": 1.49, "rev-vdW-DF2": 0.94}, "notes_on_the_results": {"caution": ["At the charge 0, r²SCAN+rVV10 has another shape or spin than HSE06, and rev-vdW-DF2 starts from that."]}}, "energy_released_as_the_free_neutral_atom_joins_the_sheet_eV": {"HSE06": 0.03, "r²SCAN+rVV10": 0.19, "rev-vdW-DF2": 0.16}, "charge_with_the_Fermi_level_at_mid_gap": {"HSE06": "0", "screened hybrid": "0", "r²SCAN+rVV10": "0", "rev-vdW-DF2": "0"}, "charges_stable_within_the_gap": {"HSE06": [1, 0], "screened hybrid": [1, 0]}, "charge_transition_levels": [{"transition": "(+1/0)", "caution": "Some of these results are doubtful; see the notes after them.", "from_the_vacuum_eV": {"HSE06": -6.02, "screened hybrid": -5.87, "r²SCAN+rVV10": -5.81, "rev-vdW-DF2": -6.27, "r²SCAN+rVV10 with spin–orbit coupling": -5.81}, "above_the_valence_band_eV": {"HSE06": 0.36, "screened hybrid": 0.79, "r²SCAN+rVV10": 0.35, "rev-vdW-DF2": -0.11, "r²SCAN+rVV10 with spin–orbit coupling": 0.31}, "below_the_conduction_band_eV": {"HSE06": 1.87, "screened hybrid": 1.96, "r²SCAN+rVV10": 1.42, "rev-vdW-DF2": 1.84, "r²SCAN+rVV10 with spin–orbit coupling": 1.42}, "notes_on_the_results": {"caution": ["At the charge 0, r²SCAN+rVV10 has another shape or spin than HSE06, and rev-vdW-DF2 starts from that."]}}], "agreement_of_the_methods": "HSE06, r²SCAN+rVV10 and rev-vdW-DF2 agree on the sign of the formation energy from the elements, and span 0.55 eV, or 37% of the largest. HSE06, screened hybrid, r²SCAN+rVV10 and rev-vdW-DF2 agree on its charge at mid-gap. From the vacuum, the 4 functionals' (+1/0) levels span 0.46 eV, or 21% of HSE06's gap.", "states": [{"charge": 1, "method": "HSE06", "net_spin_μB": 1, "structure": "One Zn lies 1.78 Å beyond the sheet's outer plane of atoms, in line with a site of Mo along the normal, with 3 S at 2.55 Å and 1 Mo at 3.33 Å.", "largest_moments_μB": ["Zn 0.64"], "Bader_charges_e": ["Zn +0.67"], "one_electron_levels_in_the_gap_eV": {"HSE06": ["0.15: up, filled, 35% on Zn, 33% on Mo, 32% on S", "1.31: down, empty, 46% on Zn, 28% on S, 26% on Mo"], "r²SCAN+rVV10 with spin–orbit coupling": ["0.13: filled", "0.98: empty"]}, "charge_correction_eV": 0.86, "nearest_atoms": ["Zn 0.00 0.00 3.34", "S -1.59 -0.92 1.57", "S 1.59 -0.92 1.57", "S 0.00 1.84 1.57", "Mo 0.00 0.00 0.02"], "next_states_found": [{"higher_by_eV": {"HSE06": 0.06}, "net_spin_μB": 1, "structure": "One Zn lies 1.86 Å beyond the sheet's outer plane of atoms, in a hollow, with 3 S at 2.60 Å."}]}, {"charge": 0, "method": "HSE06", "net_spin_μB": 0, "structure": "One Zn lies 3.46 Å beyond the sheet's outer plane of atoms, in line with a site of Mo along the normal, with 3 S at 3.91 (×2) and 3.93 Å and 1 Mo at 5.01 Å. No covalent bond's length joins the Zn to the sheet.", "Bader_charges_e": ["Zn +0.04"], "one_electron_levels_in_the_gap_eV": {"HSE06": ["0.20: filled, 76% on Zn, 12% on Mo, 12% on S"], "r²SCAN+rVV10 with spin–orbit coupling": ["0.33 (×2): filled"]}, "nearest_atoms": ["Zn 0.00 0.00 5.01", "S 1.57 -0.87 1.55", "S -1.59 -0.87 1.55", "S -0.01 1.86 1.55", "S -0.01 -3.60 1.55", "Mo -0.01 0.04 0.01", "S 3.14 1.86 1.55", "S -3.16 1.86 1.55"]}], "lowest_neutral_shapes_of_the_search": [{"method": "r²SCAN+rVV10, roughly, in the small cell", "above_the_lowest_eV": 0.0, "net_spin_μB": 0, "structure": "One Zn lies 2.66 Å beyond the sheet's outer plane of atoms, in line with a site of Mo along the normal, with 3 S at 3.23 Å and 1 Mo at 4.20 Å. No covalent bond's length joins the Zn to the sheet."}, {"method": "r²SCAN+rVV10, roughly, in the small cell", "above_the_lowest_eV": 0.01, "net_spin_μB": 0, "structure": "One Zn lies 2.71 Å beyond the sheet's outer plane of atoms, in a hollow, with 3 S at 3.25 (×2) and 3.30 Å. No covalent bond's length joins the Zn to the sheet."}], "run_times": ["r²SCAN+rVV10 single point in our DFT code (48 atoms): 16 s on 4 vCPUs (AMD EPYC).", "r²SCAN+rVV10 rough relaxations of the search, up to eight in turn, in our DFT code, 18 runs (49 atoms): 51 to 2,744 s each on 4 vCPUs (AMD EPYC 9755).", "relaxations with a learned potential, and not DFT (49 atoms): 4 s on one shared H100.", "relaxations with the learned potential PET-MAD, and not DFT (49 atoms): 98 s on 16 vCPUs (AMD EPYC).", "r²SCAN+rVV10 single point in our DFT code, 5 runs (108 to 109 atoms): 25 to 131 s each on 16 vCPUs (AMD EPYC, AMD EPYC 9755, Intel Xeon 6975P-C).", "r²SCAN+rVV10 relaxation in our DFT code, 12 runs (109 atoms): 54 to 183 s each on 16 vCPUs (AMD EPYC 9755, Intel Xeon 6975P-C, Intel Xeon Platinum 8488C).", "HSE06 single point in our DFT code (108 atoms): 13 s on one H200.", "HSE06 relaxation in our DFT code, 10 runs (109 atoms): 11 to 21 s each on one H100.", "HSE06 search for a lower electronic state in our DFT code, 4 runs (109 atoms): 25 to 36 s each on one H100.", "r²SCAN+rVV10 search for a lower electronic state in our DFT code, 5 runs (109 atoms): 227 to 442 s each on 16 vCPUs (AMD EPYC 9755, Intel Xeon 6975P-C).", "screened hybrid single point in our DFT code (108 atoms): 22 s on one H200.", "screened hybrid single point with a search for a lower electronic state in our DFT code, 3 runs (109 atoms): 31 to 60 s each on one H100.", "rev-vdW-DF2 single point in our DFT code (108 atoms): 21 s on 16 vCPUs (AMD EPYC).", "rev-vdW-DF2 relaxation with a search for a lower electronic state in our DFT code, 3 runs (109 atoms): 81 to 187 s each on 16 vCPUs (AMD EPYC 9755, Intel Xeon 6975P-C).", "r²SCAN+rVV10 spin–orbit single point in our DFT code (108 atoms): 10 s on one H200.", "r²SCAN+rVV10 spin–orbit single point with a search for a lower electronic state in our DFT code, 3 runs (109 atoms): 16 to 37 s each on one H100."]}